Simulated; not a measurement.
{"formula": "K3Tl2InI6", "space_group": "C2/m", "property": "relaxed structure and formation energy", "method": {"name": "r²SCAN+rVV10", "program": "our DFT code"}, "notes": ["A learned potential took the relaxation's first steps, and DFT finished it. No distortion of lower symmetry was looked for, except any that an order of spins or orbitals brings, so the crystal may be unstable against one.", "The values with spin–orbit coupling rest on a further run, with no atom moved. All the others leave it out. In our tests on six compounds, our DFT code and VASP differed by 0.01 eV per atom on average in the coupling's effect on the formation energy.", "The hull is built from a list of measured and predicted phases of these elements, in the same method. Most of those were relaxed by a learned potential and then loosely by DFT, which in a few left the potential's cell as it was.", "Without spin–orbit coupling, which lowers free atoms of Tl, Pb, Bi and Po, the cohesive energy is too high.", "A label such as K1 counts that element's sites, in the structure's order.", "The formation energy is relative to bcc K, hcp Tl, fcc In and solid I₂.", "Our list of phases has no other structure of this formula, so none was compared.", "Without spin–orbit coupling, the gap in r²SCAN+rVV10 of a halide of Tl or Pb is typically about 10% too narrow.", "With spin–orbit coupling a gap in r²SCAN+rVV10 is usually too narrow, so it needn't be nearer the real one than the gap without."], "structure": {"cell": {"a": 21.578, "b": 4.922, "c": 9.911, "beta": 103.85}, "sites": [["K", "2a", 0, 0, 0], ["K", "4i", 0.3332, 0, 0.6665], ["Tl", "4i", 0.3335, 0, 0.1668], ["In", "2c", 0, 0, 0.5], ["I", "4i", 0.1665, 0, 0.5824], ["I", "4i", 0.1664, 0, 0.0843], ["I", "4i", 0.4996, 0, 0.7493]], "relaxed_in": "r²SCAN+rVV10", "before_relaxation": {"source": "a calculated one from the Alexandria database", "space_group": "C2/m", "cell": {"a": 22.002, "b": 5.034, "c": 10.099, "beta": 103.49}, "sites": [["K", "2a", 0, 0, 0], ["K", "4i", 0.3331, 0, 0.6665], ["Tl", "4i", 0.3335, 0, 0.1671], ["In", "2c", 0, 0, 0.5], ["I", "4i", 0.1659, 0, 0.5828], ["I", "4i", 0.1667, 0, 0.0833], ["I", "4i", 0.4998, 0, 0.748]]}}, "values": {"formation_energy_eV_per_atom": -1.15, "energy_above_hull_meV_per_atom": 25, "cohesive_energy_eV_per_atom": 2.72, "band_gap_eV": 2.91, "gap_is_direct": true, "least_direct_gap_eV": 2.91, "density_g_per_cm3": 4.56, "volume_Å3_per_atom": 42.58, "magnetic_order": "none", "formation_energy_with_spin_orbit_eV_per_atom": -1.111, "band_gap_with_spin_orbit_eV": 2.66, "least_direct_gap_with_spin_orbit_eV": 2.66, "dimensions_of_bonding": 3, "is_polar": false, "nearest_neighbours_Å": {"In–I": 3.49, "K–I": 3.49, "Tl–I": 3.5}, "neighbours": {"K1 and K2": "6 I at 3.49 to 3.50 Å [KI₆ octahedron]", "Tl": "6 I at 3.50 Å [TlI₆ octahedron]", "In": "6 I at 3.49 Å [InI₆ octahedron]", "I1": "3 K at 3.49 Å, 1 In at 3.49 Å and 2 Tl at 3.50 Å", "I2": "3 K at 3.49 Å and 3 Tl at 3.50 Å", "I3": "3 K (1 at 3.49 and 2 at 3.50 Å), 2 In at 3.49 Å and 1 Tl at 3.50 Å"}, "lowest_mixture_of_other_formulas": [{"formula": "KI", "space_group": "Fm-3m", "share_of_atoms": 0.5, "formation_energy_eV_per_atom": -1.693, "structure_is_from": "the Materials Project"}, {"formula": "TlI", "space_group": "Cmcm", "share_of_atoms": 0.333, "formation_energy_eV_per_atom": -0.724, "structure_is_from": "the Materials Project"}, {"formula": "InI", "space_group": "Cmcm", "share_of_atoms": 0.167, "formation_energy_eV_per_atom": -0.522, "structure_is_from": "the Materials Project"}], "energy_above_that_mixture_meV_per_atom": 25}, "notes_on_the_results": {"notes": ["Through its 6 I, Tl shares edges with 4 Tl and 2 In. Through its 6 I, In shares edges with 4 Tl and 2 In. That count leaves out K.", "No moments survive from a start with parallel spins.", "The band gap is direct, at the zone-boundary point k = (1, 0, −0.5). Here k is in the reciprocal axes of the conventional cell."], "on_the_method": {"known_error": "On compounds with a large volume per atom in our tests, it missed measured formation enthalpies by 0.06 eV per atom and volumes by 1.7% on average. Its competing phases and elements may have used any of our builds. Put on one zero, their energies agreed within 0.13 meV per atom in nine of ten, but about one magnetic run in fifty ended in another state."}}, "run_times": {"relaxation_and_ground_state": ["The learned potential PET-MAD, first guess at the structure, which DFT may not use (12 atoms): 9 s on 4 vCPUs (AMD EPYC).", "Our DFT code, r²SCAN+rVV10 single point, 2 runs (12 atoms): 14 s (15 k-points) and 33 s (24 k-points, spin-polarised) on 4 vCPUs (Intel Xeon).", "Our DFT code, r²SCAN+rVV10 relaxation, 2 runs (12 atoms): 14 s (24 k-points, 6 steps) and 17 s (96 k-points, 2 steps) on 16 vCPUs (Intel Xeon).", "Our DFT code, r²SCAN+rVV10 single point with band energies, 2 runs (12 atoms, 24 k-points): 17 s (bands at 39 k-points) and 25 s (bands at 61 k-points) on 16 vCPUs (Intel Xeon).", "Our DFT code, r²SCAN+rVV10 single point with band energies (12 atoms, 24 k-points, bands at 15 k-points): 28 s on 4 vCPUs (Intel Xeon).", "Our DFT code, r²SCAN+rVV10+SOC single point with band energies, 2 runs (12 atoms, 15 k-points): 28 s (with a search for the band edges over many further k-points) and 35 s (bands at 10 k-points) on 16 vCPUs (Intel Xeon).", "Together these used 42 vCPU-minutes."]}}